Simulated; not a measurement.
{"formula": "Ti2IrIn", "space_group": "P4/mmm", "property": "electric field gradients and quadrupole couplings", "method": {"name": "r²SCAN", "program": "dft", "known_error": "These runs use the DFT code's usual PAW data, as the ground state did."}, "notes": ["The gradients are for atoms at rest. Vzz is the tensor's principal value of largest size. A coupling is the size of eQVzz/h, for the isotope's tabulated quadrupole moment Q (Stone, IAEA, INDC(NDS)-0833, 2021).", "Spin–orbit coupling is left out, which can move the gradients at and beside Ir and In. In our tests it moved some heavy elements' by next to nothing, and Bi's in Bi₂Se₃ by over half.", "The gradients are those of the magnetic state, whose order, uneven filling of the orbitals or slight distortion can give a site a gradient or an asymmetry that the structure's symmetry forbids. Where it makes a site's atoms differ, the largest is given. An NQR line leaves out the hyperfine field of that order, which would split it.", "The remaining notes are on the crystal's structure and ground state.", "r²SCAN can give a metal moments that are too large, or that the real one lacks, and can choose the wrong order."], "caution": "Some of these results are doubtful; see the notes after them.", "structure": {"cell": {"a": 2.916, "c": 8.041}, "sites": [["Ti", "2g", 0, 0, 0.2143], ["Ir", "1c", 0.5, 0.5, 0], ["In", "1d", 0.5, 0.5, 0.5]], "relaxed_in": "r²SCAN", "starting_structure": "a calculated one from the Alexandria database"}, "values": {"sites": {"Ti": {"Vzz_1e21_V_per_m2": 1.24, "asymmetry": 0.0, "isotope": "49Ti", "quadrupole_coupling_size_MHz": 7.41, "highest_NQR_line_MHz": 1.59}, "Ir": {"Vzz_1e21_V_per_m2": -4.68, "asymmetry": 0.0, "Vzz_axis": "along c", "isotope": "191Ir", "quadrupole_coupling_size_MHz": 92.3, "highest_NQR_line_MHz": 46.1}, "In": {"Vzz_1e21_V_per_m2": -10.6, "asymmetry": 0.0, "isotope": "115In", "quadrupole_coupling_size_MHz": 198, "highest_NQR_line_MHz": 33.0}}}, "ground_state": {"method": "r²SCAN", "program": "dft", "energy_above_hull_meV_per_atom": 25, "magnetic_order": "antiferromagnetic"}, "notes_on_the_results": {"notes": ["By Löwdin's projections in the DFT code, Ir's d orbitals hold 7.95 electrons, and dxy + dx²−y² − (dxz + dyz)/2 − dz² is −0.03, with z along the axis of Vzz. These counts move charge from anions to cations, so they compare only between sites with like neighbours, and to about 0.03 electron. A positive imbalance makes Vzz more positive, but uneven p orbitals, which aren't counted, often outweigh it.", "The gradient at Ir is less sure than the known error says.", "At Ti and In, a coarser mesh of k-points may change the gradient by up to a quarter, or by 0.04 × 10²¹ V/m² where it is small."]}, "run_times": {"this_property": ["r²SCAN single point with electric field gradients (4 atoms, 14,580 k-points, spin-polarised): 68 s on 16 vCPUs (Intel Xeon).", "r²SCAN single point with electric field gradients on a coarser k-mesh as a check (4 atoms, 5,488 k-points, spin-polarised): 2.0 min on 4 vCPUs (Intel Xeon).", "r²SCAN single point (4 atoms, 3,072 k-points, spin-polarised): 2.0 min on 4 vCPUs (AMD EPYC).", "Together these used 34 vCPU-minutes."]}}